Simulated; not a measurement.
{"formula": "C16H24MnN6O10S4", "space_group": "P-1", "property": "band gap", "method": {"name": "HSE06, without phonons or spin–orbit coupling", "program": "dft", "known_error": "In our tests on eight chalcogenides of divalent manganese, HSE06 missed the measured gap by 0.3 eV on average, and was about 1 eV too narrow in the one oxide."}, "notes": ["The least direct gap is taken within one spin.", "HSE06's band edges were sought on its k-mesh, at points where the ground state's bands lie at or near their edges, and where its own levels pointed to a narrower gap. So a place that symmetry doesn't fix is usually taken from those bands, and is only rough.", "Excitations within a partly filled d shell can absorb light far below this gap.", "Coordinates of k are in the reciprocal axes of the conventional cell.", "The remaining notes are on the crystal's structure and ground state.", "r²SCAN+rVV10 can choose the wrong magnetic order, or give one to a crystal that really has none."], "caution": "The crystal's structure or ground state is in some doubt; see the notes after the results.", "structure": {"cell": {"a": 6.591, "b": 9.559, "c": 10.65, "alpha": 63.75, "beta": 88.05, "gamma": 84.13}, "sites": [["N", "2i", 0.3363, 0.8072, 0.5836], ["N", "2i", 0.3913, 0.559, 0.8288], ["N", "2i", 0.4122, 0.6674, 0.5896], ["H", "2i", -0.0055, 0.485, 0.4041], ["H", "2i", 0.0307, 0.6956, 0.0689], ["H", "2i", 0.0615, 0.4397, 0.1947], ["H", "2i", 0.0713, 0.2629, 0.6428], ["H", "2i", 0.2149, 0.0064, 0.6647], ["H", "2i", 0.2179, 0.7056, 0.1569], ["H", "2i", 0.3368, 0.1518, 0.8587], ["H", "2i", 0.3433, 0.904, 0.3673], ["H", "2i", 0.3512, 0.6693, 0.8174], ["H", "2i", 0.3954, 0.9756, 0.8896], ["H", "2i", 0.3578, 0.4657, 0.9184], ["H", "2i", 0.445, 0.6524, 0.501], ["Mn", "1a", 0, 0, 0], ["C", "2i", 0.0589, 0.3707, 0.4166], ["C", "2i", 0.0962, 0.3466, 0.2983], ["C", "2i", 0.1017, 0.2475, 0.5487], ["C", "2i", 0.1824, 0.102, 0.5618], ["C", "2i", 0.1777, 0.2008, 0.3114], ["C", "2i", 0.2227, 0.075, 0.444], ["C", "2i", 0.307, 0.9209, 0.4605], ["C", "2i", 0.4289, 0.5395, 0.7141], ["O", "2i", 0.0814, 0.7518, 0.1169], ["O", "2i", 0.1204, 0.0508, 0.1645], ["O", "2i", 0.1512, 0.3313, 0.0395], ["O", "2i", 0.2885, 0.0478, 0.9017], ["O", "2i", 0.451, 0.1518, 0.1511], ["S", "2i", 0.2295, 0.1821, 0.1548], ["S", "2i", 0.499, 0.6383, 0.2828]], "relaxed_in": "r²SCAN+rVV10", "starting_structure": "a measured one from the Crystallography Open Database"}, "values": {"band_gap_eV": 3.46, "gap_type": "between opposite spins", "valence_top_at": "Γ", "conduction_bottom_at": "near k = (0.17, 0.42, 0.5)", "least_direct_gap_eV": 3.48, "least_direct_gap_at": "near k = (0.17, 0.33, 0.5)"}, "ground_state": {"method": "r²SCAN+rVV10", "program": "dft", "energy_above_hull_meV_per_atom": 200, "band_gap_eV": 1.91, "magnetic_order": "ferromagnetic", "kind_of_order_is_decided_in_this_method": false}, "notes_on_the_results": {"notes": ["The valence top is in the majority spin, and the conduction bottom in the other.", "The remaining notes are on the crystal's structure and ground state.", "The magnetic order is undecided, since the lowest states are too close to rank with confidence."]}, "run_times": {"this_property": ["HSE06 single point with band energies (61 atoms, 18 k-points, bands at 9 k-points, spin-polarised): 2.5 min on 32 vCPUs (Intel Xeon)."]}}